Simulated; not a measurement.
{"formula": "RbAg2FeV2O8", "space_group": "P-3", "property": "refractive index and optical absorption", "method": {"name": "r²SCAN+U by independent particles, moved to HSE06's gap, without excitons, local fields, phonons or spin–orbit coupling", "program": "dft", "known_error": "We have no test on magnets, and in our tests on 54 other crystals with direct gaps over 1.2 eV, it missed the refractive index measured below the gap by 3% on average."}, "notes": ["In a magnet one shift for all transitions is crude, and those within an ion's own shell, which colour many such crystals, are missing.", "The onsets share the error of HSE06's gap. In our tests on 44 magnetic insulators of 3d metals, HSE06 missed the measured gap, mostly an edge of absorption, by 0.7 eV on average, and was usually too wide.", "The remaining notes are on the crystal's structure and ground state.", "In our tests on oxides, the gap in r²SCAN with a U missed measured ones by 0.5 eV on average, and was about as often too wide as too narrow.", "r²SCAN+U can choose the wrong magnetic order, or give one to a crystal that really has none."], "caution": "Some of these results are doubtful; see the notes after them.", "values": {"refractive_index_at_long_wavelengths": 2.16, "electronic_permittivity": 4.65, "refractive_index_at_589_nm": 2.26, "refractive_index_at_589_nm_by_polarisation": {"across c": 2.24, "along c": 2.29}, "birefringence_at_long_wavelengths": 0.044, "birefringence_at_589_nm": 0.043, "abbe_number": 14, "onset_of_direct_absorption_at_1_per_μm_eV": 3.34, "onset_above_band_gap_eV": 0.14, "onset_of_direct_absorption_at_10_per_μm_eV": 3.46, "direct_absorption_at_589_nm_per_μm": 0, "efficiency_of_an_ideal_solar_cell_0.5_μm_thick_by_direct_absorption_percent": 2.0}, "structure": {"cell": {"a": 5.465, "c": 7.428}, "sites": [["Rb", "1a", 0, 0, 0], ["Ag", "2d", "1/3", "2/3", 0.2673], ["Fe", "1b", 0, 0, 0.5], ["V", "2d", "1/3", "2/3", 0.7304], ["O", "2d", "1/3", "2/3", 0.9534], ["O", "6g", 0.0787, 0.332, 0.6572]], "relaxed_in": "r²SCAN+U (U = 2.5 eV on Fe and 1 eV on V)", "starting_structure": "a calculated one from the Materials Project"}, "ground_state": {"method": "r²SCAN+U", "program": "dft", "energy_above_hull_meV_per_atom": 0, "magnetic_order": "antiferromagnetic"}, "notes_on_the_results": {"notes": ["Every transition is moved up by 1.05 eV, which makes the least direct gap 3.27 eV, as in HSE06. The band gap in HSE06 is 3.21 eV, and without phonons nothing is absorbed between the two.", "The transition across r²SCAN+U's least direct gap is forbidden or nearly so: its Kane energy 2|p|²/m is under 0.01 eV. The first transition at that point whose mean Kane energy is 1 eV or more lies 1.74 eV higher.", "The polarisations' onsets lie close together: their spread, from where one reaches 1 per μm to where all do, is 0.05 eV.", "Up to 10 eV, the mean ε₂, smoothed, has peaks of 2.4 at 4.1 eV, 4.7 at 4.9 eV and 6.1 at 6.4 eV.", "The order of its spins splits polarisations that the given structure makes alike, so the spread of the onsets is unsure, and the birefringence may owe something to that order."]}, "run_times": {"this_property": ["HSE06 single point with band energies (28 atoms, 24 k-points, bands at 6 k-points, spin-polarised): 1.9 min on 16 vCPUs (AMD EPYC).", "r²SCAN+U single point with independent-particle optics, 2 runs (28 atoms, 96 k-points, spin-polarised): 65 s (1 k-point for the optics, 70 empty bands) and 66 min (113 empty bands) on 16 vCPUs (AMD EPYC).", "Together these used 18 vCPU-hours."]}}